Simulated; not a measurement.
{"material": "amorphous SiO₂/largely crystalline HfO₂ with an oxide layer of Po, at 10.9×10¹⁴ cations/cm²", "family": "thinner and thicker dipole layers between amorphous silica and largely crystalline hafnia", "design": {"dopant": "Po", "codopant": null, "share": 50, "cations": 12}, "added_cations_1e14_per_cm2": {"Po": 10.88}, "method": "Learned potentials made this structure. NEP89 quenched the two films, and PET-MAD relaxed them, and then, with every mass set to 25 u, melted the middle of the stack at 5000 K, held it at 3200 K for 4.5 ps, cooled it to 1400 K in 9 ps and then to 100 K, and relaxed it. r²SCAN at 500 eV (PAW, Γ point, dipole correction) then relaxed it for up to 12 steps, towards 0.12 eV/Å. Atoms tagged 0 stayed where the potentials put them, and those tagged 2 moved as one body. The undoped stacks' and crystalline oxides' values were calculated beforehand in the DFT code, with the same PAW files. A threshold shift is the vacuum step of a blank, which is the same stack with a layer of HfO₂, less this stack's. The blank's layer has as many cations as this one. What HSE06 adds to the blank is taken from a blank with eight. No cell was tested for whether bonds still join the silica to the hafnia.", "check_against_measurements": "At this dose the method failed its check. With La, Al and Y, mean shifts from the blank were 0.37 V off, where predicting no shift gives 0.29, though the three came out in the measured order. From the stack with no layer, which wasn't the check's zero, they were 0.20 V off. The measured values were interpolated or scaled from other doses, and the other elements and quantities are unchecked at this one. No measured shift was compared for Po.", "limits": "There is no silicon channel, gate metal or fixed charge, and the layer was put at the interface by hand. The potentials have no explicit long-range electrostatics. PET-MAD's energies favour large dipoles more than r²SCAN's do, so it probably exaggerates differences between layers. The slab's free faces can set its gap. The melt's height is fixed by an assumed volume for each oxide, which the added thickness mostly repeats.", "note": "This is one small glass. Its step scatters from glass to glass by 0.6 to 1.2 V, depending on the layer, so only the mean of many is a prediction. A state's shares are as the DFT code divides it among the atoms, and another division would give other shares.", "zero_of_the_shifts": "The blank only adds HfO₂ to HfO₂, which should shift nothing, yet its vacuum step lies 0.41 ± 0.05 V from that of the stack with no layer, for an unknown cause. So the zero of these shifts is unsure by about that much, and those from the blank were mostly more negative than the measured ones.", "threshold_shift_of_all_cells_V": {"mean": -0.994, "standard_error": 0.062, "cells": 125, "mean_from_the_stack_with_no_layer": -0.578}, "r2SCAN": {"vacuum_step_hafnia_less_silica_eV": -0.656, "slab_gap_eV": 2.374, "highest_filled_state_shares": {"O": 0.95, "Si": 0.0, "Hf": 0.04, "Po": 0.0}, "lowest_empty_state_shares": {"O": 0.47, "Si": 0.03, "Hf": 0.0, "Po": 0.5}, "threshold_shift_V": -1.138, "largest_force_left_eV_per_angstrom": 0.361, "dopants": {"Po": {"effective_coordination_number": 4.03, "oxygen_bond_angstrom": 2.111, "share_of_its_oxygens_on_Si": 0.56, "share_of_its_oxygens_on_Hf": 0.28}}, "Si_O_Si_bridges": 36, "oxygens_on_one_Si": 24, "O_O_bonds": 0}, "structure_from_the_learned_potentials": {"cell_angstrom": [10.5, 10.5, 32.0], "elements": "O O O O O O O O O O Si O O Si O Si O Si Si Si O O Si O Si Si O O O O O O O O O Si Si Si Si O O O O Si Si Si Si O O O O O O Si O Si Si Si O Si Si O O O Si O O O O O O O O O Hf O O Hf O O O O Hf Hf O Hf Hf O O O O O O O Hf Hf Hf O O O Hf O O O O Hf O O O O O Hf Hf O O O O Hf O O O Hf Hf O O Hf Hf O O O Hf O Hf O O Hf Hf O Hf O Hf O O O O Po Po Po Po Po O Po Po O O Po O Po Po O O Po O O O O O O O O O O O O O O O Po O O", "tags": "111111010110011001101100110001111110100000001100101011010100010101000000212212122222111121121111122112211112221212222211212122112222211111212211111111111111111111111111111111111111", "positions_angstrom": [[8.768, 3.354, 15.653], [3.01, 2.681, 22.348], [9.156, 9.986, 10.998], [1.23, 0.438, 10.394], [9.915, 4.951, 11.478], [6.716, 8.305, 17.631], [4.453, 9.65, 7.132], [9.913, 0.025, 13.333], [8.537, 1.467, 6.683], [8.378, 6.974, 11.07], [3.574, 5.686, 12.259], [7.376, 3.233, 5.37], [0.946, 4.693, 7.372], [3.76, 2.684, 12.805], [5.706, 0.015, 10.866], [6.876, 3.673, 9.294], [5.668, 2.308, 6.895], [8.18, 5.1, 19.284], [1.407, 2.05, 10.658], [7.638, 4.477, 6.411], [7.557, 4.612, 10.397], [6.969, 2.118, 9.796], [7.037, 1.801, 6.156], [3.736, 7.984, 9.191], [6.269, 0.977, 17.595], [10.315, 10.264, 9.906], [4.227, 7.091, 6.784], [0.634, 2.072, 6.964], [2.06, 8.692, 7.265], [9.53, 6.07, 19.2], [1.485, 7.286, 14.641], [4.024, 5.912, 10.719], [1.033, 2.655, 20.697], [10.48, 2.395, 11.357], [4.199, 6.85, 13.196], [10.15, 5.696, 7.396], [8.619, 10.036, 12.525], [1.544, 3.213, 7.701], [5.978, 0.838, 9.542], [6.539, 0.26, 5.778], [0.088, 8.867, 9.098], [5.784, 6.479, 8.761], [7.687, 3.846, 7.909], [4.573, 2.698, 8.021], [5.728, 0.367, 12.445], [4.844, 7.076, 9.953], [0.469, 8.68, 7.516], [9.09, 5.178, 6.271], [5.767, 7.87, 11.033], [5.279, 3.87, 8.936], [5.126, 1.857, 12.611], [10.352, 9.984, 6.74], [2.667, 2.324, 11.642], [0.401, 0.697, 14.428], [9.738, 0.863, 8.87], [9.371, 4.882, 15.737], [5.798, 6.813, 7.154], [8.874, 5.614, 10.39], [4.536, 1.378, 8.977], [9.944, 0.983, 7.27], [3.575, 8.362, 7.602], [4.185, 4.251, 12.688], [6.461, 5.6, 6.324], [5.104, 10.457, 17.015], [6.073, 9.755, 6.995], [10.099, 0.557, 15.829], [9.519, 5.755, 8.889], [6.605, 8.215, 6.843], [3.15, 3.108, 7.36], [6.627, 10.364, 8.411], [1.504, 2.949, 9.289], [10.481, 7.232, 6.999], [4.695, 1.335, 24.812], [3.691, 4.276, 16.713], [1.193, 8.056, 26.202], [1.19, 9.31, 24.619], [8.235, 2.407, 20.942], [6.442, 5.471, 25.102], [4.729, 5.541, 20.99], [1.195, 6.584, 24.814], [6.441, 4.096, 26.572], [8.189, 9.312, 24.619], [9.942, 5.473, 25.102], [4.695, 2.804, 26.204], [6.378, 7.962, 22.831], [1.245, 3.89, 22.417], [9.965, 1.247, 21.224], [10.048, 7.995, 22.807], [8.192, 6.587, 24.812], [10.001, 2.712, 22.735], [8.15, 5.09, 20.981], [1.196, 4.058, 24.622], [6.504, 10.497, 22.949], [8.181, 7.681, 21.015], [5.235, 9.096, 18.808], [1.297, 9.209, 22.468], [2.948, 1.382, 20.82], [2.944, 1.656, 26.629], [2.942, 4.097, 26.58], [2.945, 8.079, 22.179], [8.189, 3.71, 22.538], [9.938, 1.658, 26.629], [2.945, 6.908, 26.63], [4.966, 2.802, 20.583], [9.884, 5.245, 22.957], [6.443, 6.602, 21.333], [2.914, 5.083, 23.012], [6.442, 9.348, 26.577], [8.193, 1.34, 24.803], [4.693, 6.586, 24.81], [2.931, 10.44, 23.066], [9.94, 0.222, 25.103], [4.644, 4.014, 22.417], [6.441, 6.905, 26.629], [9.943, 6.908, 26.628], [4.699, 9.311, 24.617], [4.69, 4.059, 24.621], [2.942, 0.222, 25.102], [7.715, 0.829, 16.885], [5.785, 2.484, 17.388], [1.192, 1.334, 24.819], [4.624, 9.197, 22.498], [4.694, 8.056, 26.202], [9.96, 0.019, 22.927], [2.943, 9.349, 26.571], [8.193, 2.806, 26.198], [6.532, 1.223, 21.235], [8.212, 10.442, 21.063], [8.193, 4.064, 24.616], [6.447, 1.655, 26.626], [8.192, 8.056, 26.203], [9.941, 4.099, 26.573], [6.445, 0.219, 25.101], [3.269, 2.087, 18.784], [0.566, 8.256, 20.499], [9.865, 6.602, 21.4], [8.188, 9.112, 22.533], [0.251, 4.92, 16.588], [1.193, 2.807, 26.206], [4.638, 0.288, 21.226], [2.944, 5.469, 25.106], [9.938, 9.349, 26.574], [10.072, 0.448, 19.073], [6.378, 2.713, 22.685], [1.415, 9.47, 17.456], [2.884, 0.536, 17.304], [10.391, 8.964, 18.641], [6.808, 7.117, 12.65], [0.729, 4.729, 18.804], [4.636, 3.726, 18.598], [6.319, 7.46, 14.818], [9.506, 3.351, 12.847], [3.065, 6.756, 19.898], [1.833, 10.464, 14.493], [1.34, 0.189, 21.078], [3.157, 8.693, 14.033], [0.465, 2.339, 14.025], [6.37, 6.61, 16.637], [0.61, 6.998, 12.876], [6.786, 5.853, 19.037], [8.363, 6.017, 16.281], [9.405, 1.951, 17.162], [4.936, 9.734, 13.25], [8.545, 3.771, 18.519], [4.257, 7.321, 18.307], [9.822, 5.114, 14.131], [7.341, 0.506, 12.775], [1.469, 6.603, 18.444], [3.254, 2.431, 14.324], [1.492, 2.404, 16.719], [6.457, 5.243, 22.93], [5.277, 8.244, 20.622], [6.33, 0.458, 19.152], [1.953, 5.517, 12.407], [0.959, 5.367, 20.931], [2.042, 8.464, 12.342], [8.166, 8.575, 13.086], [2.187, 3.828, 15.461], [3.408, 10.056, 19.037], [2.865, 4.708, 19.399]]}, "structure_after_r2SCAN": {"cell_angstrom": [10.5, 10.5, 32.0], "elements": "O O O O O O O O O O Si O O Si O Si O Si Si Si O O Si O Si Si O O O O O O O O O Si Si Si Si O O O O Si Si Si Si O O O O O O Si O Si Si Si O Si Si O O O Si O O O O O O O O O Hf O O Hf O O O O Hf Hf O Hf Hf O O O O O O O Hf Hf Hf O O O Hf O O O O Hf O O O O O Hf Hf O O O O Hf O O O Hf Hf O O Hf Hf O O O Hf O Hf O O Hf Hf O Hf O Hf O O O O Po Po Po Po Po O Po Po O O Po O Po Po O O Po O O O O O O O O O O O O O O O Po O O", "tags": "111111010110011001101100110001111110100000001100101011010100010101000000212212122222111121121111122112211112221212222211212122112222211111212211111111111111111111111111111111111111", "positions_angstrom": [[9.07, 3.596, 15.523], [3.403, 3.138, 22.272], [9.24, 10.0, 11.038], [1.271, 0.437, 10.361], [9.99, 4.898, 11.364], [7.172, 8.586, 17.384], [4.453, 9.65, 7.132], [9.851, 0.217, 13.398], [8.537, 1.467, 6.683], [8.441, 6.94, 11.101], [3.585, 5.698, 12.241], [7.376, 3.233, 5.37], [0.946, 4.693, 7.372], [3.772, 2.683, 12.796], [5.712, -0.012, 10.847], [6.876, 3.673, 9.294], [5.668, 2.308, 6.895], [8.643, 5.474, 19.095], [1.413, 2.047, 10.648], [7.638, 4.477, 6.411], [7.559, 4.608, 10.405], [6.967, 2.118, 9.799], [7.037, 1.801, 6.156], [3.736, 7.984, 9.191], [6.648, 1.33, 17.4], [10.346, 10.275, 9.898], [4.227, 7.091, 6.784], [0.634, 2.072, 6.964], [2.06, 8.692, 7.265], [9.929, 6.522, 18.979], [1.365, 7.442, 14.471], [4.074, 5.906, 10.717], [1.466, 3.043, 20.582], [10.478, 2.35, 11.346], [4.164, 6.844, 13.212], [10.15, 5.696, 7.396], [8.646, 10.104, 12.539], [1.544, 3.213, 7.701], [5.978, 0.838, 9.542], [6.539, 0.26, 5.778], [0.088, 8.867, 9.098], [5.784, 6.479, 8.761], [7.687, 3.846, 7.909], [4.573, 2.698, 8.021], [5.73, 0.384, 12.409], [4.857, 7.093, 9.954], [0.469, 8.68, 7.516], [9.09, 5.178, 6.271], [5.78, 7.887, 11.038], [5.279, 3.87, 8.936], [5.135, 1.877, 12.534], [10.352, 9.984, 6.74], [2.657, 2.34, 11.652], [0.552, 0.834, 14.305], [9.738, 0.863, 8.87], [9.657, 5.125, 15.567], [5.798, 6.813, 7.154], [8.89, 5.592, 10.376], [4.536, 1.378, 8.977], [9.944, 0.983, 7.27], [3.575, 8.362, 7.602], [4.163, 4.26, 12.708], [6.461, 5.6, 6.324], [5.479, 10.813, 16.833], [6.073, 9.755, 6.995], [10.516, 0.754, 15.827], [9.519, 5.755, 8.889], [6.605, 8.215, 6.843], [3.15, 3.108, 7.36], [6.627, 10.364, 8.411], [1.504, 2.949, 9.289], [10.481, 7.232, 6.999], [5.083, 1.786, 24.6], [3.916, 4.501, 16.59], [1.581, 8.507, 25.99], [1.578, 9.761, 24.407], [8.609, 2.825, 20.741], [6.83, 5.923, 24.889], [5.138, 5.955, 20.752], [1.583, 7.036, 24.602], [6.829, 4.548, 26.36], [8.577, 9.763, 24.407], [10.33, 5.924, 24.89], [5.083, 3.256, 25.991], [6.761, 8.373, 22.625], [1.621, 4.353, 22.237], [10.344, 1.679, 21.052], [10.429, 8.41, 22.604], [8.58, 7.039, 24.6], [10.371, 3.136, 22.542], [8.572, 5.51, 20.778], [1.584, 4.51, 24.41], [6.877, 10.908, 22.734], [8.564, 8.104, 20.8], [5.714, 9.418, 18.58], [1.656, 9.604, 22.26], [3.29, 1.734, 20.885], [3.332, 2.108, 26.417], [3.33, 4.549, 26.368], [3.332, 8.52, 21.954], [8.568, 4.124, 22.352], [10.326, 2.109, 26.417], [3.332, 7.36, 26.418], [5.35, 3.217, 20.436], [10.282, 5.67, 22.747], [6.855, 7.007, 21.144], [3.304, 5.558, 22.767], [6.83, 9.8, 26.365], [8.581, 1.791, 24.591], [5.081, 7.038, 24.598], [3.3, 10.94, 22.775], [10.328, 0.673, 24.89], [5.029, 4.462, 22.248], [6.829, 7.357, 26.416], [10.33, 7.359, 26.416], [5.087, 9.762, 24.405], [5.078, 4.511, 24.409], [3.33, 0.674, 24.89], [8.067, 1.139, 16.666], [6.194, 2.858, 17.302], [1.58, 1.786, 24.607], [5.025, 9.602, 22.282], [5.082, 8.507, 25.989], [10.356, 0.441, 22.718], [3.331, 9.8, 26.358], [8.581, 3.257, 25.986], [6.916, 1.632, 21.05], [8.603, 10.855, 20.877], [8.581, 4.515, 24.404], [6.835, 2.106, 26.414], [8.58, 8.508, 25.991], [10.329, 4.551, 26.361], [6.833, 0.671, 24.889], [3.664, 2.288, 18.732], [0.936, 8.632, 20.273], [10.252, 7.02, 21.193], [8.576, 9.53, 22.34], [0.564, 5.2, 16.369], [1.581, 3.259, 25.994], [5.043, 0.66, 20.979], [3.332, 5.921, 24.894], [10.326, 9.8, 26.362], [10.373, 0.823, 18.869], [6.767, 3.124, 22.496], [1.766, 9.834, 17.341], [3.265, 0.81, 17.238], [10.711, 9.329, 18.473], [6.866, 7.184, 12.626], [1.153, 5.198, 18.596], [4.959, 4.029, 18.512], [6.339, 7.538, 14.692], [9.609, 3.418, 12.82], [3.532, 7.141, 19.684], [1.945, 10.556, 14.14], [1.678, 0.545, 20.833], [3.136, 8.739, 13.912], [0.615, 2.484, 13.927], [6.68, 6.84, 16.577], [0.657, 7.061, 12.668], [7.201, 6.101, 18.787], [8.629, 6.275, 16.021], [9.763, 2.207, 17.05], [4.922, 9.777, 13.229], [9.162, 4.153, 18.395], [4.778, 7.564, 18.081], [10.03, 5.262, 13.925], [7.336, 0.537, 12.745], [1.924, 7.001, 18.191], [3.359, 2.447, 14.349], [1.731, 2.739, 16.736], [6.852, 5.663, 22.713], [5.669, 8.607, 20.406], [6.745, 0.786, 18.951], [1.961, 5.541, 12.341], [1.324, 5.781, 20.702], [2.149, 8.481, 12.155], [8.237, 8.618, 13.062], [2.418, 4.022, 15.375], [3.828, 10.13, 18.787], [3.246, 5.074, 19.273]]}, "run_times": ["melt and quench of 2 cells with the learned potential PET-MAD, 64 runs (180 atoms): 2,282 to 5,614 s each on 4 vCPUs (AMD EPYC, Intel Xeon).", "r²SCAN relaxation, 125 runs (180 atoms): 620 to 2,383 s each on 16 vCPUs (AMD EPYC, Intel Xeon).", "HSE06 single point, 4 runs (180 atoms): 995 to 1,113 s each on 16 vCPUs (AMD EPYC)."]}